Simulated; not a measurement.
{"formula": "ZnO", "space_group": "P6_3mc", "property": "point defect", "of": {"defect": "B on O's site"}, "method": {"name": "HSE06 supercell at one k-point, with the atoms relaxed from where r²SCAN left them after a search in PBEsol, and corrected for its size, with r²SCAN's changes of energy in a larger supercell of 140 atoms", "program": "VASP 6.6.1, with our DFT code for the band gap and the permittivities, and pydefect 0.10.1 for the correction", "known_error": "This sort of defect wasn't checked systematically, but donors' levels deeper than 0.1 eV were 0.3 eV from measured ones on average, and anion vacancies' 0.5 eV; those tests had no larger supercell and no relaxation in the hybrid. This method failed a later check on impurities of many sorts, though it would have passed without the cases in Ge. It missed 11 of 52 measured levels, and we allowed at most a fifth. With each missed one put at a band edge, it was off by 17% of the gap on average, and a guess of mid-gap by 24%. That leaves out 54 more, which it hadn't settled or hadn't been run for. Of the 33 in hosts other than Ge it missed 2, and was off by 9%, against that guess's 24%."}, "notes": ["Charges from +3 to −3 were calculated, in a supercell of 72 atoms whose images lie 9.7 Å apart. There, at one mean-value k-point, away from Γ, VASP relaxed 39 defect structures with PBEsol, and then, with r²SCAN, the best at each charge that the defect held. A relaxation stops, often at its first step in the second functional, once it is predicted to gain under 4 meV more in the first or 8 meV in the second, and that gain is counted. One that runs out of steps may have up to 50 meV left. The size correction (after Kumagai and Oba) uses a static permittivity of 8.8 to 9.7 by axis.", "VASP then relaxed the perfect cell and eight of the defect's structures in HSE06, on the same lattice. The perfect cell's atoms hardly moved. The valence-band top is the perfect cell's highest level, moved by r²SCAN's step from its k-point to the true top, and the gap of 2.5 eV is HSE06's by our DFT code.", "The remaining notes are on the crystal's structure and ground state.", "The gap of an oxide of Zn, Cd, In or tetravalent Sn in r²SCAN is often half the real one."], "caution": "Some of these results are doubtful; see the notes after them.", "structure": {"cell": {"a": 3.235, "c": 5.212}, "sites": [["Zn", "2b", "1/3", "2/3", 0], ["O", "2b", "1/3", "2/3", 0.3795]], "relaxed_in": "r²SCAN", "starting_structure": "a measured one from the Crystallography Open Database"}, "values": {"host_band_gap_eV": 2.53, "stable_charges": null, "transition_levels": [{"charges": "+3/+2", "above_valence_band_eV": null, "below_conduction_band_eV": null}, {"charges": "+2/+1", "above_valence_band_eV": null, "below_conduction_band_eV": null}, {"charges": "+1/0", "above_valence_band_eV": null, "below_conduction_band_eV": null}]}, "ground_state": {"method": "r²SCAN", "program": "our DFT code", "energy_above_hull_meV_per_atom": 0, "magnetic_order": "none"}, "notes_on_the_results": {"notes": ["With r²SCAN, VASP also relaxed the states that are stable or nearly so in a larger supercell, of 140 atoms whose images lie 12.4 Å apart, and corrected them likewise. That changed their energies by +0.38 eV at +3. HSE06 wasn't run in that cell, and its energies at those charges are given the same changes.", "As the Fermi level rises through the gap, the defect's charge seems to go from +3 to +2, then +1, then 0. (+3/+2) isn't settled: at a charge of +2, no state was found that holds its electron, but with a calculated band mass of 0.2 free-electron masses that would be bound too tightly for a hydrogen-like model. (+2/+1) isn't settled: at a charge of +2, no state was found that holds its electron, but with a calculated band mass of 0.2 free-electron masses that would be bound too tightly for a hydrogen-like model. (+1/0) isn't settled: at a charge of +1, a further electron may well be held like the one before it, but this method can't show by how much. It isn't known whether the defect can turn negative.", "Counting from the valence-band top, the study from r²SCAN's energies, in the same gap, has (+3/+2) not settled; (+2/+1) not settled; (+1/0) not settled. Not all of that study's levels are settled.", "At a charge of +3, it has 3 O at 1.38 to 1.41 Å, where O had 4 Zn at 1.97 Å (of which 4 Zn are now 2.73 to 4.45 Å away), and lies 2.6 Å off the site, and one Zn atom has moved 1.8 Å away from the defect's site.", "The defect's own relaxation in HSE06 gained 0.03 eV at +3, 0.03 eV at +2, 0.02 eV at +1, 0.02 eV at 0, 0.01 eV at −1, 0.04 eV at −2 and 0.13 eV at −3.", "These further numbers aren't settled. Another state at a charge of +2 isn't counted, since some of the charge is in a band. If it is counted, then by HSE06's own states, at +3, +2, +1, 0, −1, −2 and −3, (+3/+2) lies 0.39 eV below the conduction-band bottom, (+1/0) lies 0.11 eV inside the conduction band and (+2/+1) lies 1.75 eV inside the conduction band. The energy of so spread an electron depends on the cell. At its one k-point, the perfect crystal's lowest empty level lies 0.88 eV above the conduction-band bottom, and the electron gains up to 0.15 eV by exchange with itself.", "No charge more positive than +3 was calculated, though it may reach one, so a level may be missing. At a charge of +3 it has moved so far that it is really an interstitial beside a vacancy. Only the nearest neighbours are listed, so longer bonds may be left out.", "HSE06 often makes so wide a gap too narrow, by a few tenths of an eV or, in the widest, by over 2 eV, so levels may lie further from one edge or both than is given, and one just inside the true gap may be missed.", "This defect has settled charges or levels only in r²SCAN, so no other functional confirms them. The defect wasn't calculated in DD-RSH-CAM."]}, "run_times": {"this_property": ["Our DFT code, r²SCAN single point (4 atoms, 245 k-points): 4 s on 4 vCPUs (Intel Xeon Platinum 8488C).", "Our DFT code, HSE06 single point with band energies (4 atoms, 405 k-points, bands at 1 k-point): 16 s on 16 vCPUs (AMD EPYC).", "Our DFT code, r²SCAN single point with band energies (4 atoms, 486 k-points, bands at 4 k-points): 6 s on 4 vCPUs (Intel Xeon Platinum 8488C).", "Our DFT code, r²SCAN DFPT Γ-point phonons, permittivity and Born charges with their ground state (4 atoms, 600 k-points, further k-points of its own for the field's response): 44 s on 4 vCPUs (Intel Xeon).", "pydefect, finite-size charge corrections, 51 runs: 2 to 3 s each on 4 vCPUs, summing to 1.7 min.", "Its runs, timed or not, include those on the perfect crystal, and the semilocal search for the defect's structures."]}}